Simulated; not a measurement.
{"formula": "FrAmPo2", "space_group": "R-3m", "property": "Bader charges", "method": {"name": "r²SCAN+rVV10, with Bader's analysis of the density", "program": "our DFT code", "known_error": "In our tests on over 100 crystals, our DFT code's and VASP's mean charges of an element differed by 0.01 e in the median, and by about 0.3 e at most, in perchlorates, where our DFT code's match a calculation with all the electrons."}, "notes": ["A Bader charge is not an oxidation state: in a salt it's usually smaller, and in an alloy it also counts how the atoms share the space.", "Our own script averages the atoms' charges, and gives any maximum of the density on a bond between two like atoms of a non-metal or metalloid to those atoms.", "Electrons between the atoms, as in an electride, count as an atom's unless the density has a maximum there.", "The values leave out spin–orbit coupling.", "The remaining notes are on the crystal's structure and ground state.", "Nearly all the compounds of Am, Fr and Po from which the hull is built are copies of like elements' compounds, so a missing competing phase is likelier than usual.", "A partly filled 5f shell has several states in r²SCAN, and a calculation can end in one that is up to 0.1 eV per atom above the lowest, with another gap and another ranking of the magnetic orders. In our tests, r²SCAN's volumes for metals with moments on americium ran from 4 to 15% too large. In our tests against measurement, r²SCAN bound trivalent americium too weakly, by about 0.8 eV for each Am atom, and tetravalent by 0.4. So it can make americium divalent where it really isn't.", "The ground state's moments on americium are the spins alone, without the orbital moments that spin–orbit coupling brings. In trivalent americium, the usual kind, the orbital moment cancels the spin, so americium may really have no moment.", "DFT can miss strong correlation in the 5f bands of americium, so the real states at the Fermi level may be quite different.", "r²SCAN+rVV10 can give a metal moments that are too large, or that the real one lacks, and can choose the wrong order."], "caution": "The crystal's structure or ground state is in some doubt; see the notes after the results.", "structure": {"cell": {"a": 4.748, "c": 27.395}, "sites": [["Fr", "3a", 0, 0, 0], ["Am", "3b", 0, 0, 0.5], ["Po", "6c", 0, 0, 0.2301]], "relaxed_in": "r²SCAN+rVV10", "starting_structure": "a guess, made by putting other elements into another crystal's structure, with its cell estimated from like compounds, by learned potentials and a fit to DFT's volumes"}, "values": {"mean_charges_e": {"Fr": 0.73, "Am": 1.42, "Po": -1.08}, "mean_basin_volumes_Å3": {"Fr": 46.7, "Am": 24.8, "Po": 53.4}}, "ground_state": {"method": "r²SCAN+rVV10", "program": "our DFT code", "energy_above_hull_meV_per_atom": 21, "magnetic_order": "antiferromagnetic", "kind_of_order_is_decided_in_this_method": false}, "notes_on_the_results": {"notes": ["The remaining notes are on the crystal's structure and ground state.", "The magnetic order is undecided, since the lowest states are too close to rank with confidence."]}, "run_times": {"this_property": ["Our DFT code, r²SCAN+rVV10 single point with Bader charges (8 atoms, 675 k-points, spin-polarised): 92 s on 16 vCPUs (Intel Xeon)."]}}